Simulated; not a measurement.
{"formula": "YScRh", "space_group": "P2_1/m", "property": "electric field gradients and quadrupole couplings", "method": {"name": "r²SCAN", "program": "dft", "known_error": "In our tests on 74 crystals, 83 quadrupole couplings of various elements lay typically 10% from the measured ones, and within 25% four times in five, though small ones can be far off."}, "notes": ["The gradients are for atoms at rest. Vzz is the tensor's principal value of largest size. A coupling is the size of eQVzz/h, for the isotope's tabulated quadrupole moment Q (Stone, IAEA, INDC(NDS)-0833, 2021)."], "caution": "Some of these results are doubtful; see the notes after them.", "structure": {"cell": {"a": 4.691, "b": 4.095, "c": 7.062, "beta": 91.32}, "sites": [["Y", "2e", 0.2371, 0.25, 0.368], ["Sc", "2e", 0.75, 0.25, 0.0067], ["Rh", "2e", 0.2077, 0.25, 0.7676]], "relaxed_in": "r²SCAN", "starting_structure": "a calculated one from the Alexandria database"}, "values": {"sites": {"Y": {"Vzz_1e21_V_per_m2": 1.93, "asymmetry": 0.48}, "Sc": {"Vzz_1e21_V_per_m2": -0.76, "asymmetry": 0.17, "Vzz_axis": "at 87° to its shortest bond (to Rh)", "isotope": "45Sc", "quadrupole_coupling_size_MHz": 4.06, "highest_NQR_line_MHz": 0.866}, "Rh": {"Vzz_1e21_V_per_m2": -12.8, "asymmetry": 0.28}}}, "ground_state": {"method": "r²SCAN", "program": "dft", "energy_above_hull_meV_per_atom": 74, "magnetic_order": "none"}, "notes_on_the_results": {"notes": ["At Y and Rh, a coarser mesh of k-points may change the gradient by up to a quarter, or by 0.04 × 10²¹ V/m² where it is small.", "The remaining notes are on the crystal's structure and ground state.", "The crystal lies 74 meV per atom above another structure of this formula, one built by analogy with a form of TbRhSb, in space group Pnma."]}, "run_times": {"this_property": ["r²SCAN single point with electric field gradients, 2 runs (6 atoms): 25 s (1,344 k-points) and 78 s (2,912 k-points) on 16 vCPUs (Intel Xeon)."]}}